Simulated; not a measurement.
{"formula": "C17H15NO5", "space_group": "P-1", "property": "band gap", "method": {"name": "HSE06, without phonons or spin–orbit coupling, but for the values that name the coupling", "program": "dft", "known_error": ""}, "notes": ["Coordinates of k are in the reciprocal axes of the conventional cell."], "structure": {"cell": {"a": 6.784, "b": 10.418, "c": 10.773, "alpha": 68.12, "beta": 78.65, "gamma": 79.24}, "sites": [["C", "2i", 0.0348, 0.3353, 0.009], ["C", "2i", 0.0759, 0.1835, 0.0068], ["C", "2i", 0.1898, 0.3373, 0.2188], ["C", "2i", 0.1888, 0.3847, 0.8773], ["C", "2i", 0.2131, 0.3007, 0.0966], ["C", "2i", 0.2351, 0.5035, 0.3079], ["C", "2i", 0.2303, 0.2327, 0.8749], ["C", "2i", 0.2425, 0.9676, 0.503], ["C", "2i", 0.2403, 0.1946, 0.754], ["C", "2i", 0.2452, 0.0463, 0.5812], ["C", "2i", 0.2513, 0.1486, 0.0937], ["C", "2i", 0.2891, 0.8236, 0.5552], ["C", "2i", 0.2952, 0.9797, 0.712], ["C", "2i", 0.3408, 0.7562, 0.6851], ["C", "2i", 0.3451, 0.8343, 0.7628], ["C", "2i", 0.3649, 0.3506, 0.9639], ["C", "2i", 0.4061, 0.198, 0.9617], ["H", "2i", 0.0395, 0.8831, 0.9773], ["H", "2i", 0.113, 0.6095, 0.9695], ["H", "2i", 0.0761, 0.5084, 0.3524], ["H", "2i", 0.0927, 0.2204, 0.7177], ["H", "2i", 0.1641, 0.4782, 0.7894], ["H", "2i", 0.2003, 0.0184, 0.4028], ["H", "2i", 0.2064, 0.1578, 0.5393], ["H", "2i", 0.2761, 0.0545, 0.1807], ["H", "2i", 0.2848, 0.6062, 0.2683], ["H", "2i", 0.3268, 0.4329, 0.3845], ["H", "2i", 0.3539, 0.2469, 0.6718], ["H", "2i", 0.3735, 0.6439, 0.7242], ["H", "2i", 0.3809, 0.7853, 0.8651], ["H", "2i", 0.4791, 0.4181, 0.9474], ["H", "2i", 0.4456, 0.8581, 0.0579], ["O", "2i", 0.1081, 0.2703, 0.3291], ["O", "2i", 0.2292, 0.803, 0.361], ["O", "2i", 0.263, 0.4569, 0.1944], ["O", "2i", 0.2979, 0.0459, 0.797], ["O", "2i", 0.3049, 0.6136, 0.527], ["N", "2i", 0.2733, 0.7417, 0.4766]], "relaxed_in": "r²SCAN+rVV10", "starting_structure": "a measured one from the Crystallography Open Database"}, "values": {"band_gap_eV": 3.44, "gap_type": "direct", "valence_top_at": "zone-boundary point k = (0.5, 0.5, 0)", "conduction_bottom_at": "zone-boundary point k = (0.5, 0.5, 0)", "least_direct_gap_eV": 3.44, "band_gap_with_spin_orbit_eV": 3.44}, "ground_state": {"method": "r²SCAN+rVV10", "program": "dft", "energy_above_hull_meV_per_atom": 440, "band_gap_eV": 2.65, "magnetic_order": "none"}, "notes_on_the_results": {"notes": ["The conduction bands are as low at the zone-boundary point k = (0.5, 0.5, 0.5), to within 0.01 eV.", "Spin–orbit coupling doesn't change the gap in r²SCAN on this structure, and so is taken not to change HSE06's."]}, "run_times": {"this_property": ["HSE06 single point with band energies (76 atoms, 18 k-points, bands at 6 k-points): 81 s on 32 vCPUs (Intel Xeon).", "r²SCAN single point, 2 runs (76 atoms): 19 s (18 k-points) and 35 s (72 k-points) on 16 vCPUs (Intel Xeon).", "r²SCAN single point with band energies, 2 runs (76 atoms, 18 k-points): 24 s (bands at 45 k-points) and 29 s (bands at 83 k-points) on 16 vCPUs (Intel Xeon).", "r²SCAN+SOC single point with band energies (76 atoms, 18 k-points, with a search for the band edges over many further k-points): 54 s on 16 vCPUs (Intel Xeon).", "Together these used 86 vCPU-minutes.", "Of these, the runs added for a study of the band edges with spin–orbit coupling (methods run: r²SCAN, r²SCAN+SOC) used 43 vCPU-minutes.", "A calculation may also rest on runs that weren't added for it."]}}